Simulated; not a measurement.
{"formula": "FeAu4", "space_group": "I4/mmm", "property": "magnetic moments under pressure", "method": {"name": "r²SCAN, from cells of slightly less and more volume with the shape and atoms relaxed, at 0 K", "program": "dft", "known_error": "In our tests of r²SCAN on three strongly magnetic metals, the net moment's fall with pressure was within 12% of the measured one in two of them, but three times too small in YFe₂, and in 29 crystals whose d ln m/d ln V was 1 or more, another meta-GGA found no magnetic order in half, and typically differed by a factor of two in the rest."}, "notes": ["The values leave out spin–orbit coupling.", "The remaining notes are on the crystal's structure and ground state.", "r²SCAN puts the magnetic metals Cr, Fe and Co too low in energy beside many of their compounds, so one that has been made can seem unstable, most of all where that element is among its competing phases.", "r²SCAN can give a metal moments that are too large, or that the real one lacks, and can choose the wrong order."], "values": {"log_moment_slope_with_log_volume": 0.28, "hydrostatic_bulk_modulus_GPa": 152}, "structure": {"cell": {"a": 2.872, "c": 20.126}, "sites": [["Fe", "2a", 0, 0, 0], ["Au", "4e", 0, 0, 0.1975], ["Au", "4e", 0, 0, 0.4096]], "relaxed_in": "r²SCAN", "starting_structure": "a calculated one from the Alexandria database"}, "ground_state": {"method": "r²SCAN", "program": "dft", "energy_above_hull_meV_per_atom": 31, "magnetic_order": "ferromagnetic"}, "notes_on_the_results": {"notes": ["With 2% less and more volume (steps of 0.02 in ln V), and the shape and atoms relaxed, in the same magnetic order, the pressure changes by +3.21 and −2.85 GPa, which is a bulk modulus of 152 GPa. Each 1% of volume changes a by 0.29% and c by 0.42%.", "The integral of the spin density's size, which is 0.74 μB per atom, changes by −0.56% when squeezed and by +0.56% when stretched, so d ln m/d ln V is 0.28. The net moment changes by −0.014 and +0.015 μB per formula unit."]}, "run_times": {"this_property": ["r²SCAN relaxation in a fixed cell, 7 runs (5 atoms, 1,152 k-points, spin-polarised): from 9 s (1 step) to 15 s (3 steps) on 16 vCPUs, summing to 83 s."]}}